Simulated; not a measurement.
{"formula": "Sr2YCu2AlO7", "space_group": "Ima2", "property": "a calculation that gave no result", "of": {"calculation": "magnetocrystalline anisotropy", "settings": {"functional": "r2SCAN", "self-consistent": false}}, "method": {"name": "magnetocrystalline anisotropy, for the crystal as relaxed in r²SCAN+U (U = 3 eV on Cu)", "program": "dft"}, "notes": ["The remaining notes are on the crystal's structure and ground state.", "In our tests on ten oxides and oxychlorides of divalent Cu, the gap in r²SCAN with a U missed measured ones by 0.4 eV on average, and was from 1.0 too narrow to 0.4 too wide.", "r²SCAN+U can choose the wrong magnetic order, or give one to a crystal that really has none."], "structure": {"cell": {"a": 22.457, "b": 5.501, "c": 5.376}, "sites": [["Sr", "8c", 0.1527, 0.0174, 0], ["Y", "4a", 0, 0, 0.0026], ["Cu", "8c", 0.0745, -0.0005, 0.5037], ["Al", "4b", 0.25, 0.5743, 0.9675], ["O", "4b", 0.25, 0.6495, 0.6431], ["O", "8c", 0.0625, 0.2432, 0.2474], ["O", "8c", 0.066, 0.7436, 0.2603], ["O", "8c", 0.1799, 0.0524, 0.5245]], "relaxed_in": "r²SCAN+U (U = 3 eV on Cu)", "starting_structure": "a calculated one from the Materials Project"}, "ground_state": {"method": "r²SCAN+U", "program": "dft", "energy_above_hull_meV_per_atom": 6, "magnetic_order": "antiferromagnetic"}, "notes_on_the_results": {"notes": ["The anisotropy is not settled, since the spins' response to spin–orbit coupling could not be solved in second variation. Self-consistent runs, which don't need that response, weren't made."]}, "run_times": {"this_calculation": ["r²SCAN single point with force-theorem magnetic anisotropy, stopped by an error (26 atoms, 25 k-points, spin-polarised): 81 s on 16 vCPUs (AMD EPYC).", "r²SCAN single point (26 atoms, 25 k-points, spin-polarised): 77 s on 4 vCPUs (AMD EPYC).", "r²SCAN single point (26 atoms, 64 k-points, spin-polarised): 59 s on 16 vCPUs (AMD EPYC).", "pymatgen, Ewald sums of magnetic dipoles: 2 s on 4 vCPUs (Intel Xeon).", "Together these used 43 vCPU-minutes."]}}